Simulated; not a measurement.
{"formula": "AgHg2GaF8", "space_group": "C2/m", "property": "band gap", "method": {"name": "HSE06, without phonons or spin–orbit coupling, but for the values that name the coupling", "program": "dft", "known_error": "In our tests on 80 compounds of Cu or Ag, HSE06 missed the measured gap by 0.35 eV on average, and was usually too narrow."}, "notes": ["The change that spin–orbit coupling makes to the gap is from HSE06 made self-consistent with it.", "Coordinates of k are in the reciprocal axes of the conventional cell."], "structure": {"cell": {"a": 7.073, "b": 7.04, "c": 7.135, "beta": 94.97}, "sites": [["Ag", "2a", 0, 0, 0], ["Hg", "4i", 0.4519, 0, 0.745], ["Ga", "2c", 0, 0, 0.5], ["F", "4i", 0.2713, 0, 0.4784], ["F", "4i", 0.3169, 0, 0.0254], ["F", "8j", 0.0365, 0.1823, 0.6925]], "relaxed_in": "r²SCAN", "starting_structure": "a calculated one from the Alexandria database"}, "values": {"band_gap_eV": 1.74, "gap_type": "indirect", "valence_top_at": "zone-boundary point k = (0.5, 0.5, −0.5)", "conduction_bottom_at": "Γ", "least_direct_gap_eV": 1.99, "least_direct_gap_at": "Γ", "band_gap_with_spin_orbit_eV": 1.71, "least_direct_gap_with_spin_orbit_eV": 1.92}, "ground_state": {"method": "r²SCAN", "program": "dft", "energy_above_hull_meV_per_atom": 44, "band_gap_eV": 0.4, "band_gap_with_spin_orbit_eV": 0.37, "magnetic_order": "none"}, "run_times": {"this_property": ["HSE06 single point with band energies, 2 runs (12 atoms): 13 s (30 k-points, bands at 2 k-points) and 34 s (96 k-points, bands at 4 k-points) on 16 vCPUs (Intel Xeon).", "HSE06+SOC single point with band energies (12 atoms, 30 k-points, bands at 2 k-points): 85 s on 16 vCPUs (Intel Xeon).", "Together these used 35 vCPU-minutes."]}}